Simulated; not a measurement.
{"series": "Fluorite oxides with 8 Sn on cation sites, in a cell of 32 formula units, stress-free", "what_changes": "the host", "about": "These values are gathered from the members' own records, and the series may have further members that aren't given here. A pair of members is compared in the methods that have both. The methods disagree on it if two put it in opposite orders, each by more than any stated margin, and it's otherwise too close to tell if one is within that margin. Signs are counted likewise. A percentage is null where the mean size is within the margin. Agreement between methods doesn't show that they're right.", "quantities": [{"quantity": "the monoclinic (P2₁/c) phase's energy over the polar phase's, in meV per formula unit"}, {"quantity": "the tetragonal (P4₂/nmc) phase's energy over the polar phase's, in meV per formula unit"}, {"quantity": "the polar phase's gap, in eV", "methods_and_checks": ["DFT, from structures that the learned potential PET-MAD proposed. Each semilocal functional has its own relaxations, and any other method is a single point on those of r²SCAN+rVV10. The gap counts a defect's level. The nearest checks against measurements follow. The HSE06 gap, against a film of Hf0.5Zr0.5O2: 6% too high on 1 value (mark 10%). This met our marks."], "members": [{"member": "HfO2", "note": "The polar phase isn't kept in r²SCAN.", "r²SCAN+rVV10": 3.9, "PBEsol": 3.14, "HSE06": 4.96}, {"member": "ZrO2", "r²SCAN+rVV10": 3.95, "r²SCAN": 4.06, "PBEsol": 3.2, "HSE06": 5.01}], "agreement": {"margin": 0.03, "all methods": {"on_each_member's_sign": {"agree": 2, "disagree": 0}, "on_each_pair's_order": {"agree": 0, "disagree": 0, "too_close_to_tell": 1}}, "PBEsol against r²SCAN+rVV10": {"on_each_member's_sign": {"agree": 2, "disagree": 0}, "on_each_pair's_order": {"agree": 1, "disagree": 0}, "mean_difference": -0.755, "mean_absolute_difference_as_percent_of_the_mean_size": 19.2, "mean_absolute_difference_in_changes_between_members_as_percent_of_their_mean_size": 20.0}, "HSE06 against r²SCAN+rVV10": {"on_each_member's_sign": {"agree": 2, "disagree": 0}, "on_each_pair's_order": {"agree": 1, "disagree": 0}, "mean_difference": 1.06, "mean_absolute_difference_as_percent_of_the_mean_size": 27.0, "mean_absolute_difference_in_changes_between_members_as_percent_of_their_mean_size": 0.0}}}, {"quantity": "the barrier to uniform reversal by the tetragonal structure, in meV per formula unit"}, {"quantity": "the barrier to uniform reversal across the cation planes, in meV per formula unit"}, {"quantity": "the polarisation that reverses by the tetragonal structure, in μC/cm²", "methods_and_checks": ["DFT, from structures that the learned potential PET-MAD proposed. Each semilocal functional has its own relaxations, and any other method is a single point on those of r²SCAN+rVV10. The nearest checks against measurements follow, for r²SCAN+rVV10. The polarisation by the tetragonal route, against spontaneous ones inferred from Y-doped HfO2 films: 12% off on 3 values (mark 20%). This met our marks. That polarisation, against √3 times the remanent one of (111) HfO2 films with Ce, Y or Zr: 2.1 times as large on 5 values (mark 20%); the changes are 46% off; 2 of 2 go the right way. This missed our marks. A remanent value counts only the part of a film that is polar and switches."], "members": [{"member": "HfO2", "note": "The polar phase isn't kept in r²SCAN.", "r²SCAN+rVV10": 44.7, "PBEsol": 45.1}, {"member": "ZrO2", "r²SCAN+rVV10": 37.8, "r²SCAN": 28.1, "PBEsol": 41.1}], "agreement": {"margin": 0.3, "all methods": {"on_each_member's_sign": {"agree": 2, "disagree": 0}, "on_each_pair's_order": {"agree": 1, "disagree": 0}}, "PBEsol against r²SCAN+rVV10": {"on_each_member's_sign": {"agree": 2, "disagree": 0}, "on_each_pair's_order": {"agree": 1, "disagree": 0}, "mean_difference": 1.85, "mean_absolute_difference_as_percent_of_the_mean_size": 4.5, "mean_absolute_difference_in_changes_between_members_as_percent_of_their_mean_size": 42.0}}}, {"quantity": "the polarisation that reverses across the cation planes, in μC/cm²", "methods_and_checks": ["DFT, from structures that the learned potential PET-MAD proposed. Each semilocal functional has its own relaxations, and any other method is a single point on those of r²SCAN+rVV10. The nearest checks against measurements follow, for r²SCAN+rVV10. The polarisation by the tetragonal route, against spontaneous ones inferred from Y-doped HfO2 films: 12% off on 3 values (mark 20%). This met our marks. That polarisation, against √3 times the remanent one of (111) HfO2 films with Ce, Y or Zr: 2.1 times as large on 5 values (mark 20%); the changes are 46% off; 2 of 2 go the right way. This missed our marks. A remanent value counts only the part of a film that is polar and switches."], "members": [{"member": "HfO2", "note": "The polar phase isn't kept in r²SCAN.", "r²SCAN+rVV10": 76.0, "PBEsol": 75.7}, {"member": "ZrO2", "r²SCAN+rVV10": 80.4, "r²SCAN": 88.3, "PBEsol": 77.6}], "agreement": {"margin": 0.3, "all methods": {"on_each_member's_sign": {"agree": 2, "disagree": 0}, "on_each_pair's_order": {"agree": 0, "disagree": 0, "too_close_to_tell": 1}}, "PBEsol against r²SCAN+rVV10": {"on_each_member's_sign": {"agree": 2, "disagree": 0}, "on_each_pair's_order": {"agree": 1, "disagree": 0}, "mean_difference": -1.55, "mean_absolute_difference_as_percent_of_the_mean_size": 2.0, "mean_absolute_difference_in_changes_between_members_as_percent_of_their_mean_size": 56.8}}}]}